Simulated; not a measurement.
{"formula": "C12H18O7", "space_group": "P-1", "property": "electric field gradients and quadrupole couplings", "method": {"name": "r²SCAN+rVV10", "program": "dft", "known_error": "In our tests on 74 crystals, 83 quadrupole couplings of various elements lay typically 10% from the measured ones, and within 25% four times in five, though small ones can be far off."}, "notes": ["The gradients are for atoms at rest. Vzz is the tensor's principal value of largest size. A coupling is the size of eQVzz/h, for the isotope's tabulated quadrupole moment Q (Stone, IAEA, INDC(NDS)-0833, 2021). A site's number counts its element's sites in the structure's order.", "Our tests had no ²H. Where water or a CH₃, NH₃ or NH₄ group turns, a measured coupling is an average, and can be far smaller.", "The remaining notes are on the crystal's structure and ground state.", "In a crystal of molecules, the gap in r²SCAN+rVV10 was typically 35 to 45% narrower than by G₀W₀ in our tests."], "caution": "Some of these results are doubtful; see the notes after them.", "values": {"sites": {"C1": {"Vzz_1e21_V_per_m2": 0.87, "asymmetry": 0.86}, "C2": {"Vzz_1e21_V_per_m2": 1.62, "asymmetry": 0.16}, "C3": {"Vzz_1e21_V_per_m2": 5.14, "asymmetry": 0.1}, "C4": {"Vzz_1e21_V_per_m2": 1.24, "asymmetry": 0.19}, "C5": {"Vzz_1e21_V_per_m2": -4.21, "asymmetry": 0.61}, "C6": {"Vzz_1e21_V_per_m2": 3.46, "asymmetry": 1.0}, "C7": {"Vzz_1e21_V_per_m2": -3.47, "asymmetry": 0.99}, "C8": {"Vzz_1e21_V_per_m2": -4.25, "asymmetry": 0.61}, "C9": {"Vzz_1e21_V_per_m2": 1.33, "asymmetry": 0.3}, "C10": {"Vzz_1e21_V_per_m2": 5.1, "asymmetry": 0.03}, "C11": {"Vzz_1e21_V_per_m2": 1.54, "asymmetry": 0.28}, "C12": {"Vzz_1e21_V_per_m2": 0.9, "asymmetry": 0.89}, "H1": {"Vzz_1e21_V_per_m2": 2.81, "asymmetry": 0.04, "isotope": "2H", "quadrupole_coupling_size_MHz": 0.194, "highest_NQR_line_MHz": 0.147}, "H2": {"Vzz_1e21_V_per_m2": 2.8, "asymmetry": 0.09, "isotope": "2H", "quadrupole_coupling_size_MHz": 0.194, "highest_NQR_line_MHz": 0.15}, "H3": {"Vzz_1e21_V_per_m2": 2.82, "asymmetry": 0.04, "isotope": "2H", "quadrupole_coupling_size_MHz": 0.195, "highest_NQR_line_MHz": 0.148}, "H4": {"Vzz_1e21_V_per_m2": 2.65, "asymmetry": 0.1, "isotope": "2H", "quadrupole_coupling_size_MHz": 0.183, "highest_NQR_line_MHz": 0.142}, "H5": {"Vzz_1e21_V_per_m2": 2.74, "asymmetry": 0.04, "isotope": "2H", "quadrupole_coupling_size_MHz": 0.19, "highest_NQR_line_MHz": 0.144}, "H6": {"Vzz_1e21_V_per_m2": 2.75, "asymmetry": 0.04, "isotope": "2H", "quadrupole_coupling_size_MHz": 0.19, "highest_NQR_line_MHz": 0.144}, "H7": {"Vzz_1e21_V_per_m2": 2.75, "asymmetry": 0.1, "isotope": "2H", "quadrupole_coupling_size_MHz": 0.19, "highest_NQR_line_MHz": 0.147}, "H8": {"Vzz_1e21_V_per_m2": 2.81, "asymmetry": 0.03, "isotope": "2H", "quadrupole_coupling_size_MHz": 0.194, "highest_NQR_line_MHz": 0.147}, "H9": {"Vzz_1e21_V_per_m2": 2.79, "asymmetry": 0.04, "isotope": "2H", "quadrupole_coupling_size_MHz": 0.193, "highest_NQR_line_MHz": 0.146}, "H10": {"Vzz_1e21_V_per_m2": 2.8, "asymmetry": 0.04, "isotope": "2H", "quadrupole_coupling_size_MHz": 0.193, "highest_NQR_line_MHz": 0.147}, "H11": {"Vzz_1e21_V_per_m2": 2.78, "asymmetry": 0.05, "isotope": "2H", "quadrupole_coupling_size_MHz": 0.192, "highest_NQR_line_MHz": 0.146}, "H12": {"Vzz_1e21_V_per_m2": 2.75, "asymmetry": 0.09, "isotope": "2H", "quadrupole_coupling_size_MHz": 0.19, "highest_NQR_line_MHz": 0.147}, "H13": {"Vzz_1e21_V_per_m2": 2.74, "asymmetry": 0.05, "isotope": "2H", "quadrupole_coupling_size_MHz": 0.189, "highest_NQR_line_MHz": 0.144}, "H14": {"Vzz_1e21_V_per_m2": 2.8, "asymmetry": 0.04, "isotope": "2H", "quadrupole_coupling_size_MHz": 0.193, "highest_NQR_line_MHz": 0.147}, "H15": {"Vzz_1e21_V_per_m2": 2.76, "asymmetry": 0.09, "isotope": "2H", "quadrupole_coupling_size_MHz": 0.191, "highest_NQR_line_MHz": 0.147}, "H16": {"Vzz_1e21_V_per_m2": 2.83, "asymmetry": 0.05, "isotope": "2H", "quadrupole_coupling_size_MHz": 0.195, "highest_NQR_line_MHz": 0.149}, "H17": {"Vzz_1e21_V_per_m2": 2.82, "asymmetry": 0.09, "isotope": "2H", "quadrupole_coupling_size_MHz": 0.195, "highest_NQR_line_MHz": 0.15}, "H18": {"Vzz_1e21_V_per_m2": 2.82, "asymmetry": 0.04, "isotope": "2H", "quadrupole_coupling_size_MHz": 0.195, "highest_NQR_line_MHz": 0.148}, "O1": {"Vzz_1e21_V_per_m2": -16.1, "asymmetry": 0.25, "Vzz_axis": "at 87° to its shortest bond (to C)", "isotope": "17O", "quadrupole_coupling_size_MHz": 9.98, "highest_NQR_line_MHz": 2.96}, "O2": {"Vzz_1e21_V_per_m2": -14.8, "asymmetry": 0.07, "Vzz_axis": "at 90° to its shortest bond (to C)", "isotope": "17O", "quadrupole_coupling_size_MHz": 9.17, "highest_NQR_line_MHz": 2.75}, "O3": {"Vzz_1e21_V_per_m2": 15.6, "asymmetry": 0.38, "Vzz_axis": "at 33° to its shortest bond (to C)", "isotope": "17O", "quadrupole_coupling_size_MHz": 9.63, "highest_NQR_line_MHz": 2.81}, "O4": {"Vzz_1e21_V_per_m2": 15.2, "asymmetry": 0.07, "Vzz_axis": "at 28° to its shortest bond (to C)", "isotope": "17O", "quadrupole_coupling_size_MHz": 9.39, "highest_NQR_line_MHz": 2.81}, "O5": {"Vzz_1e21_V_per_m2": 15.4, "asymmetry": 0.38, "Vzz_axis": "at 34° to its shortest bond (to C)", "isotope": "17O", "quadrupole_coupling_size_MHz": 9.56, "highest_NQR_line_MHz": 2.79}, "O6": {"Vzz_1e21_V_per_m2": -14.7, "asymmetry": 0.06, "Vzz_axis": "at 90° to its shortest bond (to C)", "isotope": "17O", "quadrupole_coupling_size_MHz": 9.11, "highest_NQR_line_MHz": 2.73}, "O7": {"Vzz_1e21_V_per_m2": -16.1, "asymmetry": 0.24, "Vzz_axis": "at 87° to its shortest bond (to C)", "isotope": "17O", "quadrupole_coupling_size_MHz": 9.94, "highest_NQR_line_MHz": 2.95}}}, "structure": {"cell": {"a": 7.75, "b": 9.447, "c": 9.807, "alpha": 71.11, "beta": 73, "gamma": 88.83}, "sites": [["C", "2i", 0.0059, 0.1577, 0.2008], ["C", "2i", 0.0967, 0.7262, 0.8884], ["C", "2i", 0.1128, 0.3833, 0.6085], ["C", "2i", 0.1244, 0.9521, 0.6555], ["C", "2i", 0.113, 0.0697, 0.1037], ["C", "2i", 0.1377, 0.2366, 0.2473], ["C", "2i", 0.369, 0.3708, 0.6953], ["C", "2i", 0.3768, 0.1226, 0.88], ["C", "2i", 0.3754, 0.785, 0.3622], ["C", "2i", 0.4044, 0.2126, 0.3188], ["C", "2i", 0.4055, 0.6668, 0.1598], ["C", "2i", 0.4932, 0.2612, 0.7635], ["H", "2i", -0.0043, 0.3528, 0.0098], ["H", "2i", 0.0063, 0.3015, 0.6239], ["H", "2i", 0.0517, 0.037, 0.5941], ["H", "2i", 0.0608, 0.4602, 0.6702], ["H", "2i", 0.1712, 0.6634, 0.8172], ["H", "2i", 0.1913, 0.7836, 0.9201], ["H", "2i", 0.1743, 0.4449, 0.4886], ["H", "2i", 0.1972, 0.891, 0.5821], ["H", "2i", 0.2208, 1.0092, 0.6859], ["H", "2i", 0.2853, 0.8626, 0.315], ["H", "2i", 0.2971, 0.6864, 0.4515], ["H", "2i", 0.3438, 0.2332, 0.4251], ["H", "2i", 0.3169, 0.7458, 0.1123], ["H", "2i", 0.3244, 0.566, 0.2424], ["H", "2i", 0.4672, 0.3178, 0.2314], ["H", "2i", 0.4493, 0.8414, 0.4117], ["H", "2i", 0.5029, 0.1296, 0.3294], ["H", "2i", 0.5003, 0.3656, 0.93], ["O", "2i", 0.0883, 0.9388, 0.1253], ["O", "2i", 0.1232, 0.3594, 0.2605], ["O", "2i", 0.2452, 0.2963, 0.6682], ["O", "2i", 0.2437, 0.1675, 0.9829], ["O", "2i", 0.2686, 0.149, 0.2768], ["O", "2i", 0.3814, 0.505, 0.6676], ["O", "2i", 0.3978, -0.0046, 0.8857]], "relaxed_in": "r²SCAN+rVV10", "starting_structure": "a measured one from the Crystallography Open Database"}, "ground_state": {"method": "r²SCAN+rVV10", "program": "dft", "energy_above_hull_meV_per_atom": 182, "magnetic_order": "none"}, "notes_on_the_results": {"notes": ["By Löwdin's projections, O1's p orbital along the axis of Vzz holds 1.80 electrons, and the two across it 1.45 each on average; O3's p orbital along the axis of Vzz holds 1.27 electrons, and the two across it 1.71 each on average; O7's p orbital along the axis of Vzz holds 1.80 electrons, and the two across it 1.45 each on average. These counts move charge from anions to cations, so they compare only between sites with like neighbours, and to about 0.03 electron. In our tests such counts followed large changes of a gradient, but not always those of about 10%.", "Where the asymmetry is near 1, Vzz's sign and axis say little.", "The remaining notes are on the crystal's structure and ground state.", "Its volume ends 8% smaller than in the measured structure from which it began. The calculation leaves out thermal and zero-point expansion."]}, "run_times": {"this_property": ["r²SCAN+rVV10 single point with electric field gradients (74 atoms, 72 k-points): 25 s on 16 vCPUs (AMD EPYC).", "r²SCAN+rVV10 single point (74 atoms, 72 k-points): 71 s on 16 vCPUs (Intel Xeon).", "Together these used 26 vCPU-minutes."]}}